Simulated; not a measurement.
{"formula": "AgZn3(CO3)4", "space_group": "C2", "property": "magnetic ordering temperature, exchange couplings and magnons", "method": {"name": "r²SCAN fit to collinear orders' energies, with a classical Monte Carlo", "program": "The DFT code and UppASD 6.0.2", "known_error": "Our tests had too few crystals with such spins to give its error."}, "notes": ["These values belong to the calculated collinear order, which may well not be the real one, and another order would have others.", "The couplings are from the energies of collinear orders, with the relaxed crystal held. 14 runs were made, in cells of up to 80 atoms. The k-meshes have 24 to 45 points.", "The model leaves out anisotropy, which can hold a collinear order against a small gain.", "The Curie–Weiss temperature is much rougher than an ordering temperature, and can have the wrong sign where couplings compete.", "A coupling's neighbours are the number of such pairs that an atom of its first site has, on average.", "With the same couplings, quantum spins S would have mean-field and Curie–Weiss temperatures (S + 1)/S times as large as these classical ones.", "The remaining notes are on the crystal's structure and ground state.", "r²SCAN can choose the wrong magnetic order, or give one to a crystal that really has none."], "caution": "Some of these results are doubtful; see the notes after them.", "values": {"neel_temperature_K": null, "mean_field_temperature_K": null, "curie_weiss_temperature_K": -3.8, "model_keeps_the_order": false, "magnon_bandwidth_meV": null, "mean_spins_with_what_they_induce_μB": {"Ag": 1.0}, "chief_couplings": [{"pair": "Ag–Ag", "distance_Å": 6.08, "neighbours": 2, "spins": "opposed", "J_meV": -1.09}, {"pair": "Ag–Ag", "distance_Å": 6.08, "neighbours": 4, "spins": "parallel", "J_meV": 0.57}, {"pair": "Ag–Ag", "distance_Å": 7.55, "neighbours": 2, "spins": "parallel", "J_meV": -0.62}, {"pair": "Ag–Ag", "distance_Å": 7.55, "neighbours": 4, "spins": "opposed", "J_meV": 0.14}, {"pair": "Ag–Ag", "distance_Å": 7.75, "neighbours": 2, "spins": "opposed", "J_meV": -0.2}]}, "structure": {"cell": {"a": 7.544, "b": 9.538, "c": 6.074, "beta": 111.56}, "sites": [["Ag", "2a", 0, 0, 0], ["Zn", "2a", 0, 0.4287, 0], ["Zn", "4c", 0.2295, 0.737, 0.5351], ["C", "2b", 0, 0.0052, 0.5], ["C", "2b", 0, 0.4671, 0.5], ["C", "4c", 0.2295, 0.6998, 0.0417], ["O", "2b", 0, 0.6017, 0.5], ["O", "2b", 0, 0.8721, 0.5], ["O", "4c", 0.0673, 0.3997, 0.3649], ["O", "4c", 0.0803, 0.0729, 0.3785], ["O", "4c", 0.1774, 0.766, 0.1881], ["O", "4c", 0.2035, 0.265, 0.0952], ["O", "4c", 0.2189, 0.5636, 0.0276]], "relaxed_in": "r²SCAN", "starting_structure": "a calculated one from the Alexandria database"}, "ground_state": {"method": "r²SCAN", "program": "dft", "energy_above_hull_meV_per_atom": 35, "magnetic_order": "antiferromagnetic", "kind_of_order_is_decided_in_this_method": false}, "notes_on_the_results": {"notes": ["They are fitted to E = −Σ J e·e over pairs of unit vectors, so a positive J favours parallel spins. There are 5 couplings, out to 7.8 Å, which take in those of longer bonds. The fit misses the energies by 0.08 meV per spin, where those energies span 4.8 meV per spin. So large a misfit could hide weak couplings that matter, so the results are rough. Divalent silver is like divalent copper, for which KCuF₃ came out over four times too warm, and it has hardly been tested here.", "All of one atom's couplings add up to: Ag +3.04 meV. In such a sum each counts as positive where it favours this order. In the model, parallel spins lie 2.0 meV per spin above this order, with the structure held.", "Cooled in UppASD, the model ends in a spiral or canted state, 0.19 meV per spin below this order. That gain is 11.2% of the cooled state's energy. In that state the Ag–Ag pairs at 6.08 Å that are parallel in this order have a mean cosine of +0.50, and the Ag–Ag pairs at 7.55 Å that are parallel in this order have a mean cosine of −0.50.", "In a classical Monte Carlo (UppASD) the cooled state orders at 6.7 K, against 13 K in mean field. Since that state isn't the collinear order that was calculated, neither of its temperatures is given as a value.", "The remaining notes are on the crystal's structure and ground state.", "The crystal's relaxation began in space group R32 with 20 atoms in the primitive cell, and didn't keep that symmetry.", "The magnetic order is undecided, since the states that were compared may fill their orbitals differently.", "Against the structure on which the magnetic orders were first compared, the lowest one's relaxation shifts atoms by up to 0.25 Å.", "Without a U, the gap in r²SCAN of a compound with moments on an open d shell can be several times too narrow."]}, "run_times": {"this_property": ["r²SCAN single point, 14 runs (spin-polarised): from 22 s (40 atoms, 45 k-points) to 2.8 min (80 atoms, 24 k-points) on 16 vCPUs, summing to 13 min.", "UppASD, classical Heisenberg Monte Carlo temperature scan with the model's ground state (2 spins and 14 couplings per cell, supercells of some thousands of spins): 21 s on 16 vCPUs (AMD EPYC).", "Together these used 3.6 vCPU-hours."]}}